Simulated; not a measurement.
{"formula": "CaF", "space_group": "P4/nmm", "property": "band gap", "method": {"name": "HSE06, without phonons or spin–orbit coupling", "program": "dft", "known_error": "In our tests HSE06 closed several narrow gaps, of up to 0.3 eV, and an optical one of 0.75 eV. A zero can also be false where the real crystal has a lower symmetry."}, "notes": ["The calculation keeps the crystal's symmetry, so it could miss a gap that needs orbitals or charges to order, or atoms to pair."], "structure": {"origin_choice": 2, "cell": {"a": 3.872, "c": 5.697}, "sites": [["Ca", "2c", 0.25, 0.25, 0.2256], ["F", "2a", 0.75, 0.25, 0]], "relaxed_in": "r²SCAN+rVV10", "starting_structure": "a calculated one from the Alexandria database"}, "values": {"band_gap_eV": 0.0}, "ground_state": {"method": "r²SCAN+rVV10", "program": "dft", "energy_above_hull_meV_per_atom": 45, "band_gap_eV": 0.0, "magnetic_order": "none"}, "run_times": {"this_property": ["HSE06 single point with band energies (4 atoms, 245 k-points, bands at 7 k-points): 11 s on 16 vCPUs (AMD EPYC)."]}}